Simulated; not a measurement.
{"formula": "La6Mg23C", "space_group": "Fm-3m", "property": "electron–phonon coupling and superconductivity", "method": {"name": "Harmonic phonons and their coupling to the electrons by linear response in r²SCAN, without spin–orbit coupling, and then the isotropic Eliashberg equations, with an assumed μ* of 0.13, the conventional value (arXiv:cond-mat/9604124), which we take at the phonons' root mean square energy", "program": "dft", "known_error": "In our tests on 39 superconductors it gave 0.3 to 5.5 times the measured transition temperature, and typically 1.3 times, on 20 its λ was typically 1.5 times the value inferred from experiment, and a few metals that hardly superconduct, or don't, got transitions of up to 12 K."}, "notes": ["The mesh of phonons stands for a supercell 15 Å wide. The electrons' smearing of 0.4 eV, with which the phonons were calculated, can hide a weak charge-density wave. For the sums over the Fermi surface, the phonons and their coupling were interpolated onto a much denser mesh.", "Our own script gets the gap at 0 K, which is Δ and not 2Δ, from the isotropic transition by Mitrović's fit, the coherence length from that gap, and the penetration depth from λ and the plasma energy, as means over directions for a crystal without defects."], "caution": "Some of these results are doubtful; see the notes after them.", "values": {"electron_phonon_coupling_lambda": 0.56, "lambda_by_the_element_that_moves": {"La": 0.28, "Mg": 0.25, "C": 0.03}, "three_lowest_branches_share_of_lambda_percent": 20, "most_strongly_coupled_share_of_the_zone_that_gives_half_of_lambda_percent": 47, "superconducting_temperature_K": 1.6, "superconducting_temperature_at_other_mu_star_K": {"0.10": 2.5, "0.16": 0.94}, "superconducting_temperature_anisotropic_K": 1.7, "superconducting_temperature_by_mcmillans_formula_K": 1.9, "superconducting_temperature_by_allen_and_dynes_formula_K": 1.9, "superconducting_gap_meV": 0.24, "gap_spread_percent": 38, "london_penetration_depth_nm": 140, "coherence_length_nm": 100, "sommerfeld_coefficient_with_phonon_enhancement_mJ_per_K2_per_mol_of_formula_units": 100, "states_of_both_spins_at_fermi_level_per_eV_per_atom": 0.91, "plasma_energy_eV": 1.8, "root_mean_square_fermi_speed_1e6_m_per_s": 0.18, "coupling_weighted_logarithmic_mean_phonon_energy_meV": 13, "coupling_weighted_root_mean_square_phonon_energy_meV": 18, "lambda_times_mean_square_phonon_energy_meV2": 170, "phonon_energy_below_which_half_of_lambda_lies_meV": 12, "highest_phonon_energy_meV": 37}, "structure": {"cell": {"a": 14.542}, "sites": [["La", "24e", 0.3156, 0, 0], ["Mg", "4a", 0, 0, 0], ["Mg", "24d", 0, 0.25, 0.25], ["Mg", "32f", 0.1207, 0.1207, 0.1207], ["Mg", "32f", 0.3269, 0.3269, 0.3269], ["C", "4b", 0.5, 0.5, 0.5]], "relaxed_in": "r²SCAN", "starting_structure": "a measured one from the Crystallography Open Database"}, "ground_state": {"method": "r²SCAN", "program": "dft", "energy_above_hull_meV_per_atom": 0, "magnetic_order": "none"}, "notes_on_the_results": {"notes": ["The density of states is averaged over much less than 0.1 eV, and a mean over that range differs from it.", "The anisotropic transition temperature is from equations that let the gap vary over the Fermi surface, and follow the density of states away from the Fermi level. At a quarter of that temperature, the middle 90% of the states at the Fermi level have gaps of 0.20 to 0.29 meV, a spread of 38% of their mean.", "With an eighth of the points on the mesh for the Fermi surface, λ comes out 3% lower, and the transition 0.2 K lower. The density of states on the mesh for the Fermi surface is 7% below the converged one, so λ is probably about as much too low. The figure that is given for the states at the Fermi level is the converged one, and not the mesh's. There were 2 runs, in which the phonons' mesh, the k-points and the Fermi surface's mesh stood for supercells of the following widths. At 15, 29 and 87 Å, the Fermi surface wasn't well resolved, and λ was 0.58. The run at 15, 29 and 116 Å gave this result. The phonons' own mesh wasn't refined. At q = (0.5, 0.5, 0.5) in the reciprocal axes of the cell that is given, where a distortion would double the primitive cell, the phonons are merely interpolated, so an instability there could be missed.", "The Fermi level lies on a narrow peak, where the density of states is 59% above its mean over about 0.2 eV either way. The smeared phonons don't feel that peak, and scattering would wash it out, so λ may be too high."]}, "run_times": {"this_property": ["r²SCAN single point (30 atoms, 16 k-points): 13 s on 4 vCPUs (AMD EPYC).", "r²SCAN single point (30 atoms, 5×5×5 k-mesh): 9 s on 16 vCPUs (AMD EPYC).", "r²SCAN relaxation (30 atoms, 4×4×4 k-mesh, 2 steps): 10 s on 16 vCPUs (AMD EPYC).", "r²SCAN DFPT electron–phonon coupling with its ground state, Boltzmann resistivity and Eliashberg equations, 2 runs (30 atoms, 32 k-points, 4-point q-mesh): 14 h (2,048-point fine k- and q-mesh) and 15 h (864-point fine k- and q-mesh) on 60 vCPUs (Intel Xeon).", "Together these used 1758 vCPU-hours."]}}